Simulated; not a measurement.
{"formula": "Mn3Al2Si3O12", "space_group": "Ia-3d", "property": "band gap", "method": {"name": "HSE06, without phonons or spin–orbit coupling", "program": "dft", "known_error": "We have no test on such salts of divalent manganese, and in our tests on ten ionic halides without moments, to which it gave 4 to 6 eV, HSE06 was 1.1 to 2.6 eV narrower than the measured band gap."}, "notes": ["Excitations within a partly filled d shell can absorb light far below this gap.", "The remaining notes are on the crystal's structure and ground state.", "r²SCAN+U can choose the wrong magnetic order, or give one to a crystal that really has none."], "caution": "The crystal's structure or ground state is in some doubt; see the notes after the results.", "structure": {"cell": {"a": 11.623}, "sites": [["Mn", "24c", 0.125, 0, 0.25], ["Al", "16a", 0, 0, 0], ["Si", "24d", 0.375, 0, 0.25], ["O", "96h", 0.0352, 0.0475, 0.6522]], "relaxed_in": "r²SCAN+U (U = 1.7 eV on Mn)", "starting_structure": "a measured one from the Crystallography Open Database"}, "values": {"band_gap_eV": 5.38, "gap_type": "indirect", "valence_top_at": "H", "conduction_bottom_at": "Γ", "least_direct_gap_eV": 5.44, "least_direct_gap_at": "Γ", "sizes_of_the_largest_moments_within_atomic_spheres_μB": {"Mn": 4.36}}, "ground_state": {"method": "r²SCAN+U", "program": "dft", "energy_above_hull_meV_per_atom": 0, "band_gap_eV": 4.39, "magnetic_order": "antiferromagnetic", "kind_of_order_is_decided_in_this_method": false}, "notes_on_the_results": {"notes": ["The remaining notes are on the crystal's structure and ground state.", "The magnetic order is undecided, since the lowest states are too close to rank with confidence.", "The gap depends on the order: in r²SCAN+U and on the same k-points, another state, with a net moment of 5.0 μB per formula unit, has a gap that is 0.10 eV narrower."]}, "run_times": {"this_property": ["HSE06 single point with band energies (80 atoms, 2×2×2 k-mesh, bands at 1 k-point, spin-polarised): 1.8 min on 32 vCPUs (Intel Xeon)."]}}